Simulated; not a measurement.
{"formula": "Zr4IrN2", "space_group": "Cmcm", "property": "electric field gradients and quadrupole couplings", "method": {"name": "r²SCAN", "program": "dft", "known_error": "These runs use's own PAW data, which differ from the ground state's."}, "notes": ["The gradients are for atoms at rest. Vzz is the tensor's principal value of largest size. A coupling is the size of eQVzz/h, for the isotope's tabulated quadrupole moment Q (Stone, IAEA, INDC(NDS)-0833, 2021). A site's number counts its element's sites in the structure's order.", "Spin–orbit coupling is left out, which can move the gradients at and beside Ir. In our tests it moved some heavy elements' by next to nothing, and Bi's in Bi₂Se₃ by over half."], "caution": "Some of these results are doubtful; see the notes after them.", "structure": {"cell": {"a": 3.323, "b": 11.144, "c": 11.808}, "sites": [["Zr", "4a", 0, 0, 0], ["Zr", "4c", 0, 0.4259, 0.25], ["Zr", "8f", 0, 0.2673, 0.6075], ["Ir", "4c", 0, 0.1099, 0.25], ["N", "8f", 0, 0.3676, 0.059]], "relaxed_in": "r²SCAN", "starting_structure": "a calculated one from the Alexandria database"}, "values": {"sites": {"Zr1": {"Vzz_1e21_V_per_m2": 3.54, "asymmetry": 0.48, "isotope": "91Zr", "quadrupole_coupling_size_MHz": 15.1, "highest_NQR_line_MHz": 4.34}, "Zr2": {"Vzz_1e21_V_per_m2": 4.01, "asymmetry": 0.23, "isotope": "91Zr", "quadrupole_coupling_size_MHz": 17.1, "highest_NQR_line_MHz": 5.07}, "Zr3": {"Vzz_1e21_V_per_m2": 3.69, "asymmetry": 0.42, "isotope": "91Zr", "quadrupole_coupling_size_MHz": 15.7, "highest_NQR_line_MHz": 4.57}, "Ir": {"Vzz_1e21_V_per_m2": 35.1, "asymmetry": 0.54, "Vzz_axis": "along a", "isotope": "191Ir", "quadrupole_coupling_size_MHz": 693, "highest_NQR_line_MHz": 363}, "N": {"Vzz_1e21_V_per_m2": 0.39, "asymmetry": 0.76, "isotope": "14N", "quadrupole_coupling_size_MHz": 0.194, "highest_NQR_line_MHz": 0.182}}}, "ground_state": {"method": "r²SCAN", "program": "dft", "energy_above_hull_meV_per_atom": 22, "magnetic_order": "none"}, "notes_on_the_results": {"notes": ["By Löwdin's projections in the DFT code, Ir's d orbitals hold 7.94 electrons, and dxy + dx²−y² − (dxz + dyz)/2 − dz² is 0.00, with z along the axis of Vzz. These counts move charge from anions to cations, so they compare only between sites with like neighbours, and to about 0.03 electron. A positive imbalance makes Vzz more positive, but uneven p orbitals, which aren't counted, often outweigh it.", "The gradient at Ir is less sure than the known error says.", "At Zr1, Zr2, Zr3 and N, a coarser mesh of k-points may change the gradient by up to a quarter, or by 0.04 × 10²¹ V/m² where it is small."]}, "run_times": {"this_property": ["r²SCAN single point with electric field gradients (14 atoms, 882 k-points): 86 s on 4 vCPUs (Intel Xeon).", "r²SCAN single point with electric field gradients on a coarser k-mesh as a check (14 atoms, 450 k-points): 32 s on 4 vCPUs (Intel Xeon).", "r²SCAN single point (14 atoms, 450 k-points): 17 s on 16 vCPUs (AMD EPYC).", "Together these used 12 vCPU-minutes."]}}